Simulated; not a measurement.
{"material": "amorphous Zn₆₄In₃₆ oxide", "family": "amorphous oxide semiconductors", "design": {"base": "In", "second": "Zn", "second_percent": 64, "third": null, "third_percent": 0, "fourth": null, "fourth_percent": 0}, "nominal_atomic_percent": {"In": 16.51, "O": 54.13, "Zn": 29.36}, "method": "One cell of this glass, which learned potentials quenched from the melt and DFT then relaxed. One cell's values scatter about the glass's. Springs kept the hot anions from pairing. So fast a quench leaves more disorder than a real glass has, and the composition may really crystallise or unmix. VASP then calculated the cells in r²SCAN+rVV10 at one k-point, without spin. A cell counts as relaxed if no force is over 0.15 eV/Å. A learned potential proposes how the ions follow a strain or a field, and directions in which it slides are pinned. That can leave one cell's modulus a fifth too high. The moduli are Voigt's averages, an upper bound. Neighbours are counted within 1.32 times the cation's usual distance to its three nearest anions, and their means are over the cations. The mean bond length averages each kind of bond's median. The formation energy is from the elements' crystals and molecules, whose runs had their own cutoff and k-meshes, with no correction. The electrons' responses are plain r²SCAN's. ε∞ is from our DFT code, by perturbation theory on a 3×3×3 mesh, with the cells as VASP had relaxed them. The ions' part of κ is VASP's, with Born charges from a finite field at one k-point. The spectrum is VASP's, of independent electrons on a 3×3×3 mesh, with the empty bands raised by HSE06's shift. Tauc's line is fitted where α is 30,000 to 200,000 per cm, and no gap is given where it ends well below the cells' lowest transitions. The index is at 633 nm, from our DFT code's ε∞, with that spectrum's dispersion.", "check_against_measurements": {"summary": "Against measurements on dense films and bulk glasses of oxides and oxynitrides, this method's mean error, and its root-mean-square error in a change, were: density 1% low and 5% (45 cases); Young's modulus 18% low and 21% (29 cases); index 1% high and 3% (34 cases); dielectric constant κ 3% low and 37% (76 cases); Tauc gap 13% low and 23% (31 cases, and 1 with no value). Over amorphous materials of all sorts, they were 1% high and 2% for 50 bond lengths, and 1% high and 13% for 53 coordination numbers. No formation energy or thermal conductivity was compared. Those cases had ε∞ from VASP's finite field at one k-point, so the index and κ with our DFT code's ε∞ haven't been compared with measurements.", "properties": {"density": {"bar": "met", "least_change_taken_as_resolved": "12%"}, "Young's modulus": {"bar": "missed, with an error in a change of 21% (23% among films), against a bar of 11% and 64% for predicting no change", "least_change_taken_as_resolved": "26%"}, "refractive index": {"bar": "missed, with an error in a change of 4.1% among films, against a bar of 3.5% and 19% for predicting no change", "least_change_taken_as_resolved": "7%"}, "dielectric constant κ": {"bar": "missed, with an error in a change of 37% (45% among films), against a bar of 15% and 90% for predicting no change", "least_change_taken_as_resolved": "57%"}, "mean bond length": {"bar": "missed, with an error in a change of 2.7% among films, against a bar of 2% and 22% for predicting no change", "least_change_taken_as_resolved": "4%"}, "mean coordination number": {"bar": "missed, with an error in a change of 13% (15% among films), against a bar of 10% and 69% for predicting no change", "least_change_taken_as_resolved": "17%"}}}, "atoms_in_the_cell": {"In": 16, "O": 53, "Zn": 29}, "density_g_per_cm3": 6.2, "youngs_modulus_gpa": 102.285, "mean_coordination": 4.689, "mean_bond_length_angstrom": 2.065, "formation_energy_ev_per_atom": -1.621, "static_dielectric_constant": 14.248, "refractive_index": 2.257, "bulk_modulus_gpa": 105.476, "shear_modulus_gpa": 38.212, "electronic_dielectric_constant": 4.579, "hse06_gap_between_levels_at_gamma_ev": 2.013, "failures": [], "structure_from_the_learned_potential": {"cubic_cell_side_angstrom": 10.724, "positions_angstrom": {"In": [[6.745, 8.079, 3.232], [6.021, 1.956, 6.895], [6.331, 2.836, 3.561], [1.523, 1.292, 4.448], [1.0, 6.668, 5.721], [8.934, 0.973, 10.442], [4.138, 8.414, 1.248], [5.023, 0.484, 9.452], [7.771, 8.188, 0.251], [0.587, 3.95, 0.157], [0.088, 9.831, 7.26], [9.227, 1.886, 7.043], [6.646, 5.206, 5.471], [9.065, 5.9, 3.069], [8.662, 7.47, 6.548], [0.15, 8.632, 0.496]], "O": [[8.46, 9.469, 6.927], [4.584, 6.714, 0.017], [4.915, 7.039, 2.745], [10.563, 8.428, 5.603], [2.392, 1.796, 2.431], [10.489, 3.525, 6.725], [2.302, 7.454, 4.198], [4.568, 4.742, 8.488], [9.068, 9.826, 0.662], [0.606, 10.403, 3.203], [6.779, 4.614, 10.618], [1.482, 5.49, 9.522], [10.321, 7.627, 2.45], [5.594, 8.928, 4.789], [9.705, 4.59, 1.566], [10.612, 0.682, 5.845], [8.209, 9.921, 3.735], [4.58, 1.958, 0.159], [10.2, 6.258, 7.205], [7.116, 0.628, 9.473], [5.046, 3.915, 2.246], [7.664, 1.283, 5.593], [10.473, 2.005, 0.719], [7.56, 3.138, 7.718], [2.033, 7.684, 1.031], [5.614, 0.983, 3.081], [2.047, 10.557, 7.854], [1.791, 2.844, 9.387], [0.517, 8.51, 8.912], [1.345, 10.392, 10.719], [5.636, 10.498, 7.155], [2.024, 4.868, 1.552], [7.464, 5.802, 7.29], [2.215, 5.25, 6.685], [4.128, 9.484, 10.081], [7.488, 6.66, 1.783], [10.264, 2.311, 3.786], [7.685, 1.922, 1.505], [4.707, 5.922, 5.681], [10.025, 0.772, 8.625], [5.389, 3.326, 5.416], [6.327, 9.241, 1.465], [7.872, 6.926, 4.659], [3.608, 8.081, 7.768], [7.769, 4.261, 3.959], [9.459, 7.033, 10.468], [9.728, 4.253, 9.464], [4.345, 1.877, 8.083], [2.26, 3.32, 4.574], [0.15, 5.554, 4.146], [2.96, 10.557, 5.114], [3.556, 9.942, 2.463], [6.854, 8.116, 9.133]], "Zn": [[4.21, 7.337, 4.521], [3.667, 9.989, 6.88], [7.217, 9.803, 8.333], [7.038, 10.072, 5.586], [5.673, 5.675, 1.393], [0.009, 6.642, 9.046], [2.12, 9.279, 3.652], [1.318, 6.492, 2.585], [3.755, 6.181, 7.518], [6.15, 2.967, 0.652], [1.258, 1.008, 9.253], [2.351, 9.134, 9.237], [4.989, 7.848, 9.141], [9.344, 2.813, 2.193], [6.463, 4.698, 8.698], [1.028, 0.735, 1.54], [0.274, 3.796, 4.856], [3.995, 0.995, 1.733], [3.039, 3.63, 2.642], [3.596, 4.227, 5.593], [4.6, 10.446, 4.104], [9.079, 4.635, 7.699], [10.018, 8.996, 3.758], [2.774, 6.054, 0.071], [3.686, 3.239, 9.271], [9.252, 0.773, 4.372], [8.621, 5.221, 0.041], [1.187, 4.161, 7.989], [7.232, 0.1, 2.151]]}}, "structure_relaxed_by_dft": {"cubic_cell_side_angstrom": 10.706, "positions_angstrom": {"In": [[6.733, 8.067, 3.234], [6.001, 1.958, 6.863], [6.348, 2.815, 3.545], [1.524, 1.288, 4.445], [0.987, 6.655, 5.716], [8.911, 1.002, 10.42], [4.14, 8.396, 1.237], [4.979, 0.504, 9.403], [7.76, 8.176, 0.245], [0.589, 3.942, 0.161], [0.091, 9.82, 7.25], [9.206, 1.88, 7.026], [6.637, 5.202, 5.45], [9.054, 5.896, 3.066], [8.625, 7.462, 6.575], [0.15, 8.624, 0.503]], "O": [[8.451, 9.473, 6.913], [4.597, 6.706, 0.003], [4.908, 7.028, 2.744], [10.546, 8.416, 5.608], [2.392, 1.784, 2.439], [10.457, 3.517, 6.712], [2.289, 7.433, 4.198], [4.554, 4.751, 8.492], [9.048, 9.826, 0.652], [0.59, 10.387, 3.203], [6.766, 4.604, 10.607], [1.469, 5.473, 9.507], [10.31, 7.619, 2.436], [5.585, 8.909, 4.795], [9.709, 4.597, 1.561], [10.592, 0.68, 5.837], [8.188, 9.888, 3.724], [4.553, 1.958, 0.145], [10.175, 6.246, 7.2], [7.079, 0.628, 9.496], [5.047, 3.9, 2.247], [7.645, 1.295, 5.554], [10.455, 2.004, 0.72], [7.537, 3.113, 7.718], [2.04, 7.676, 1.012], [5.607, 0.971, 3.077], [2.051, 10.545, 7.849], [1.782, 2.836, 9.383], [0.513, 8.511, 8.899], [1.348, 10.367, 0.006], [5.625, 10.487, 7.152], [2.034, 4.856, 1.54], [7.439, 5.789, 7.283], [2.204, 5.238, 6.671], [4.142, 9.468, 10.061], [7.483, 6.652, 1.786], [10.259, 2.302, 3.777], [7.668, 1.935, 1.525], [4.704, 5.911, 5.681], [9.994, 0.765, 8.61], [5.391, 3.321, 5.385], [6.313, 9.215, 1.454], [7.865, 6.922, 4.666], [3.597, 8.07, 7.753], [7.771, 4.26, 3.94], [9.442, 7.02, 10.442], [9.69, 4.177, 9.463], [4.317, 1.907, 8.035], [2.259, 3.3, 4.582], [0.147, 5.549, 4.139], [2.945, 10.527, 5.104], [3.554, 9.912, 2.458], [6.881, 8.09, 9.085]], "Zn": [[4.194, 7.323, 4.523], [3.66, 9.95, 6.859], [7.216, 9.813, 8.328], [7.03, 10.059, 5.568], [5.666, 5.658, 1.402], [0.022, 6.645, 9.025], [2.106, 9.253, 3.628], [1.325, 6.472, 2.57], [3.739, 6.172, 7.5], [6.128, 2.956, 0.642], [1.251, 1.005, 9.249], [2.357, 9.115, 9.235], [5.007, 7.838, 9.105], [9.336, 2.823, 2.195], [6.45, 4.69, 8.689], [1.02, 0.739, 1.544], [0.273, 3.791, 4.847], [3.993, 0.984, 1.727], [3.043, 3.619, 2.639], [3.597, 4.208, 5.594], [4.588, 10.424, 4.1], [9.054, 4.625, 7.705], [10.002, 8.967, 3.768], [2.786, 6.041, 0.051], [3.665, 3.25, 9.257], [9.244, 0.762, 4.35], [8.607, 5.211, 0.039], [1.171, 4.145, 7.969], [7.217, 0.097, 2.122]]}}, "run_times": ["melt and quench on the learned potential PET-MAD-S 1.6, 6 runs (96 to 98 atoms): 2,405 to 6,053 s each on 16 vCPUs (AMD EPYC, Intel Xeon).", "r²SCAN response to a field in our DFT code, 4 runs (96 to 98 atoms): 27 to 34 s each on one H100."]}